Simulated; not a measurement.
{"formula": "MnPt", "space_group": "P4/mmm", "property": "relaxed structure and ground state", "method": {"name": "optB86b-vdW", "program": "VASP 6.6.1", "in_general": "The crystal is relaxed with density functional theory in VASP, a plane-wave PAW code, using optB86b-vdW, a nonlocal van der Waals functional, with spin. DFT starts from a learned potential's guess (PET-MAD or PET-OMat) where that lies near the starting structure, and from the starting structure too where the guess goes far. A few collinear magnetic orders are tried wherever a moment survives, and the relaxation keeps the starting symmetry unless such an order lowers it. All this is at 0 K, for perfectly ordered crystals, without zero-point energy, spin–orbit coupling or a Hubbard U. VASP gives the energies, forces and stresses, and our own optimiser moves the atoms and the cell, with the stress corrected for the finite cutoff.", "caveats": ["This functional's exchange is a GGA's, which makes a magnetic insulator's gap far too narrow, or closes it. In our test rev-vdW-DF2 gave NiCl₂ 1.0 eV, where HSE06 gave 4.2."]}, "notes": ["This functional's exchange is a GGA's, which makes a magnetic insulator's gap far too narrow, or closes it. In our test rev-vdW-DF2 gave NiCl₂ 1.0 eV, where HSE06 gave 4.2."], "values": {"volume_Å3_per_atom": 14.31, "density_g_per_cm3": 14.5, "formation_energy_eV_per_atom": -0.468, "band_gap_eV": 0.0, "magnetic_order": "antiferromagnetic", "net_spin_moment_μB_per_formula_unit": 0.0, "largest_atomic_spin_moment_μB": 3.62}, "structure": {"cell": {"a": 2.785, "c": 3.69}, "sites": [["Mn", "1a", 0, 0, 0], ["Pt", "1d", 0.5, 0.5, 0.5]], "relaxed_in": "optB86b-vdW", "starting_structure": "a measured one from the Crystallography Open Database", "before_relaxation": {"space_group": "P4/mmm", "cell": {"a": 2.83, "c": 3.66}, "sites": [["Mn", "1a", 0, 0, 0], ["Pt", "1d", 0.5, 0.5, 0.5]]}}, "measured": ["Measured at an unlisted temperature: a = 2.830 Å and c = 3.660 Å (Philosophical Magazine, Serie 8 10, 291, 1964; COD 1523307). The relaxed volume is 2.4% smaller."], "notes_on_the_results": {"notes": ["Relaxed MnPt: space group P4/mmm, 2 atoms in the primitive cell, 14.31 Å³ per atom, 14.50 g/cm³", "Neighbours: Mn has 8 Pt at 2.70 Å and 4 Mn at 2.79 Å [cuboctahedron]. Pt has 8 Mn at 2.70 Å and 4 Pt at 2.79 Å [cuboctahedron].", "Formation energy: −0.468 eV per atom, from antiferromagnetic γ-Mn (space group I4/mmm, not its usual form) and fcc Pt (space group Fm-3m).", "Magnetism: antiferromagnetic, with no net moment. Spins are opposed in all of the Mn–Mn pairs at 2.79 Å and in none at 3.69 Å. The spins form alternating (110) layers, 2.0 Å apart. The moments within atomic spheres, whose radii are about 0.4 of each atom's shortest bond and so grow with it, are Mn ±3.62 μB.", "This is the lowest state found from 20 collinear starts. On one structure from earlier in the search, far from the final one, rougher runs with fewer k-points give the states these energies in meV per Mn, by the share of Mn–Mn pairs that are opposed: this order (all at 2.79 Å and half at 3.27 Å), −197; all at 2.79 Å and none at 3.27 Å, −189; all at 2.79 Å and all at 3.27 Å, −145; half at 2.79 Å and half at 3.27 Å, −127; parallel, 0. With each relaxed and with the full k-points, this state lies 331 meV per Mn below parallel spins. The list leaves out further states, from −78 up.", "Band gap (optB86b-vdW): none, so it is a metal. Its electrons could fill whole bands, but these overlap the next by at least 1.74 eV. The density of states at the Fermi level, averaged over about 0.1 eV, is 0.13 per eV per atom."]}, "run_times": {"this_calculation": ["VASP, optB86b-vdW single point, 33 runs (spin-polarised, light settings): from 13 s (2 atoms, 150 k-points) to 3.7 min (8 atoms, 384 k-points) on 16 vCPUs, summing to 29 min.", "The learned potential PET-OMat, finite-difference Hessian to precondition DFT's relaxation, 8 runs: from 9 s to 14 s (both of those: 4 atoms) on 4 vCPUs (Intel Xeon), summing to 87 s.", "VASP, optB86b-vdW relaxation, 8 runs (spin-polarised): from 2.3 min (4 atoms, 320 k-points, 3 steps) to 9.4 min (4 atoms, 336 k-points, 14 steps) on 16 vCPUs, summing to 31 min.", "VASP, optB86b-vdW single point with band energies (4 atoms, 1,936 k-points, bands at 193 k-points, spin-polarised): 3.0 min on 16 vCPUs (Intel Xeon).", "Together these used 17 vCPU-hours."]}}